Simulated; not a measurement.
{"fragment": "NH3", "formula": "H3N", "covered_by": "N(CH3)2*, 4 in the cell, or 3.6 a nm²", "face": "Mo(321)", "about": "Part of a network of reactions for the thermal atomic layer deposition of Mo on itself. The slab was cut from the crystal at rev-vdW-DF2's lattice (a = 3.149 Å), and is 8.2 Å thick, with its lowest 45% of atoms held. It has narrow (110) terraces, between close-packed steps. In rev-vdW-DF2's tests of this slab with Cl, CO and an adatom, a finer k-mesh than the energies' moved an energy of adsorption by up to 0.02 eV (0.9%), a wider cell (where the site was the same) by 0.010 eV (0.5%), and more held layers by 0.007 eV (0.4%), where the percentages are of those energies' mean size.", "method": "Plane-wave PAW DFT in our DFT code. rev-vdW-DF2 made the structures and vibrations, from starts that learned potentials proposed, and r²SCAN+rVV10, optB88-vdW and RPBE are single points on those structures. optB88-vdW is close kin to rev-vdW-DF2, so their agreement shows little. RPBE has no dispersion, so it binds large fragments too weakly, to the slab and to each other. A star marks what is adsorbed. Energies are electronic, with no zero-point energy unless they say so. PET-MAD ran with D3 dispersion. The slab is Mo66, with its lowest 30 atoms held, in a cell of 1.11 nm² by 25 Å, with a dipole correction. Its k-mesh is 2×2 shifted for structures and 3×3 for energies, which are extrapolated from a Gaussian smearing of 0.2 eV. Each energy had a search for lower electronic states. rev-vdW-DF2's also tested for a magnet, and the other methods have spin only where it found one. In a bond or a structure the slab's atoms are marked (s) and the layer's (l), and z is from the slab's highest atom under the layer alone. Atoms count as bonded within 1.22 times the sum of their covalent radii plus 0.1 Å, and hollows of different stacking aren't told apart. Wavenumbers are with the slab held still, so by the reduced mass the stretch of a bond to one of its atoms is too low, by up to about half where that atom is much the lighter. The layer is held still too, so the stretch of a heavy atom's bond to one of its light atoms can be several times too low. The layer's copies are spectators, and whatever the equation names is added to them. Every structure has that same count, which stay whole on the slab but are arranged anew, and its energy is taken against the layer alone, as its own search arranged it, which needn't be the lowest way. What is added can squeeze the spectators into the rest of a small cell, which can cost more than on a wide face at this coverage. Only a metal atom that is added, bare or in a complex, may bond to spectators, and not if one of its ligands is their like. Any other bond to one counts as another species, and so as another step. Whether such a layer would form, or last at a process's temperature, isn't tested here.", "the_layer_alone_in_rev-vdW-DF2": {"copies_by_their_bonds": {"N to 2 Mo": 4}}, "known_errors": ["Against 9 binding energies of H, O and small molecules on Ru, Rh and Ir, derived from measurements, the mean absolute error was 0.33 eV (29% of the mean size) in rev-vdW-DF2, 0.49 (43%) in r²SCAN+rVV10, 0.33 (29%) in optB88-vdW and 0.29 (25%) in RPBE. In rev-vdW-DF2, all of them were too strong. RPBE's error is mostly that of NH₃ and two alkanes, which it binds too weakly or not at all. In rev-vdW-DF2, 7 differences between them of over 0.2 eV (0.61 on average) were 25% off, and 100% had the right sign. So rev-vdW-DF2 missed our pass mark (0.2 eV and 25%, with differences under 50% off and 85% right in sign). Trends between faces are barely tested. No measured case had a halogen, a precursor or a large ligand, or was on Mo or a compound.", "That check is of clean faces. Among spectators only two values were checked, water's binding among O on Ru and CO's barrier to burning among O on Rh (with 0.44 of a layer, against the measured 0.5), and the mean absolute error was 0.18 eV (20% of the mean size) in rev-vdW-DF2, 0.33 (37%) in r²SCAN+rVV10, 0.18 (21%) in optB88-vdW and 0.27 (30%) in RPBE. These are too few for a pass.", "A lower arrangement may exist. A fragment that is no step's reactant has seldom had such a start.", "Of 161 random states and tops on covered faces, a search twice as long from another seed found one lower by over 0.1 eV for 29 (18%), by 1.12 eV at most, and only a higher one for 25. It found one for 1 of the 2 that had none.", "In 14 random cases with no spin in the narrower cells, VASP's r²SCAN+rVV10 gave the saddles' heights over their two ends within 0.008 eV of this program's on average (1.0% of their mean size), and 0.04 eV at worst."], "search": "The learned potential PET-MAD relaxed 68 starts, and then 32 changes to the lowest. Another learned potential relaxed the lowest again. DFT relaxed 3 of the proposed structures.", "reaction": "NH3(g) → NH3*", "its_energy_eV": {"covered": {"rev-vdW-DF2": -0.69, "r²SCAN+rVV10": -0.8, "optB88-vdW": -0.71, "RPBE": 0.01, "range": "0.81 eV, 147% of their mean size (0.11 eV without RPBE)", "signs": "too near zero to tell"}, "clean": {"rev-vdW-DF2": -1.19, "r²SCAN+rVV10": -1.3, "optB88-vdW": -1.19, "RPBE": -0.76}}, "rise_from_the_clean_face_eV": {"rev-vdW-DF2": 0.5, "r²SCAN+rVV10": 0.5, "optB88-vdW": 0.48, "RPBE": 0.78, "range": "0.30 eV, 53% of their mean size (0.02 eV without RPBE)", "signs": "agree"}, "in_rev-vdW-DF2": {"bonded": "N to 1 Mo", "bonded_on_the_clean_face": "N to 1 Mo", "bonds_to_the_slab_Å": {"N1–Mo(s)": [2.31]}, "own_bonds_Å": {"N1–H2": 1.02, "N1–H3": 1.02, "N1–H4": 1.03}, "bader_charge_e": 0.02, "bader_charges_e": {"N1": -1.08, "H2": 0.36, "H3": 0.36, "H4": 0.37}, "work_function_eV": {"the_layer_alone": 3.26, "with_it": 3.02}, "wavenumbers_cm-1": "121 164 182 318 508 543 1101 1554 1560 3227 3380 3439", "to_the_nearest_spectators_Å": ["H3–H(l) 2.08", "H3–H(l) 2.20", "H2–H(l) 2.32"], "structure_Å": "N1 0.00 0.00 1.24; H2 0.89 -0.09 1.74; H3 -0.62 0.59 1.80; H4 -0.42 -0.94 1.16; Mo(s) 0.27 0.77 -0.91; H(l) -2.58 -0.07 1.99; H(l) -0.95 2.75 2.14; H(l) 3.01 -0.92 2.20"}, "run_times": ["a search for a fragment's layers with the learned potential PET-MAD (156 atoms): 4,475 s on 16 vCPUs (AMD EPYC).", "anneals by molecular dynamics, and relaxations with a learned potential, and not DFT (102 atoms): 119 s on one shared H100.", "relaxations with a learned potential, and not DFT, 2 runs (102 to 106 atoms): 1 to 2 s each on one shared H100.", "rev-vdW-DF2 relaxation of a slab in our DFT code, 7 runs (102 to 106 atoms): 130 to 523 s each on 16 vCPUs (AMD EPYC, Intel Xeon).", "rev-vdW-DF2 single point on a slab in our DFT code, with a search for lower electronic states, 3 runs (102 to 106 atoms): 28 to 867 s each on 16 vCPUs (AMD EPYC, Intel Xeon).", "a search for a fragment's poses with the learned potential PET-MAD (70 atoms): 137 s on 16 vCPUs (AMD EPYC).", "a search for a fragment's poses among spectators with the learned potential PET-MAD (106 atoms): 395 s on 16 vCPUs (AMD EPYC).", "r²SCAN+rVV10 single point on a slab in our DFT code, with a search for lower electronic states, 2 runs (102 to 106 atoms): 228 to 544 s each on 16 vCPUs (AMD EPYC, Intel Xeon).", "optB88-vdW single point on a slab in our DFT code, with a search for lower electronic states, 2 runs (102 to 106 atoms): 95 to 127 s each on 16 vCPUs (AMD EPYC, Intel Xeon).", "RPBE single point on a slab in our DFT code, with a search for lower electronic states, 2 runs (102 to 106 atoms): 73 to 81 s each on 16 vCPUs (AMD EPYC).", "rev-vdW-DF2 force constants of an adsorbate by finite differences in our DFT code (106 atoms): 642 s on 16 vCPUs (AMD EPYC)."]}